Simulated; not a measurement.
{"formula": "RhZnSn4", "space_group": "I4/mcm", "property": "orbital make-up of the electronic states", "method": {"name": "r²SCAN, with Löwdin's projections of the states", "program": "our DFT code", "known_error": "In our tests on 61 crystals, our DFT code and VASP agreed within 0.05 eV on a centre and 1 point on a share nine times in ten, but another choice of orbitals often changes a share by 10 to 60% of itself, and typically moves a centre by 0.1 eV, or by 0.3 for an early metal's d and 0.7 for a metal's p."}, "notes": ["Our DFT code projects the states on free atoms' orbitals, made orthogonal by Löwdin's method, and our own script averages over energy, so counts and shares are approximate.", "A shell's centre is the mean energy of the middle 80% of its filled states, over all its element's atoms, and its marks are the means around their 10% and 90% points. Its count includes its share of the bonds, so a formally empty shell has one too.", "In our tests against measurement (in arXiv:1505.05245 and arXiv:2007.11150), r²SCAN put the d states of Zn and Cd 1.6 to 3.2 eV too high.", "Energies are from the Fermi level, and states are counted down to −12 eV, or −17 for Zn 3d, Sn 5s and Sn 5p. A shell may have gaps between its marks, so its centre is a mean and needn't be a level. Weight in a distant band can pull a mark far out, and the centre too.", "Densities of states are of both spins, and are converged to about 5%, except beside narrow peaks and in dips. Those at the Fermi level are averaged over about 0.1 eV, so beside a steep edge they take in its tail.", "The rest of the states lies in shells that aren't named, such as most elements' outer s, or in no orbital, as between the atoms. Most metals' empty p shells aren't projected on, so their neighbours' counts and shares take in part of that weight.", "These states are calculated without spin–orbit coupling, which would split Sn 5p.", "The remaining notes are on the crystal's structure and ground state.", "r²SCAN puts grey tin, the reference for Sn, about 0.1 eV per atom too far below white tin, the metal (against the real difference in Mehl et al., arXiv:2010.07168). So a metal's formation energy can be about 0.1 eV too high for each Sn atom, as our fit to measured intermetallics also finds, with a wide scatter. That changes its energy above the hull only where elemental Sn is a competing phase."], "structure": {"cell": {"a": 6.771, "c": 11.283}, "sites": [["Rh", "4a", 0, 0, 0.25], ["Zn", "4c", 0, 0, 0], ["Sn", "16l", 0.1572, 0.6572, 0.1367]], "relaxed_in": "r²SCAN", "starting_structure": "a calculated one from the Alexandria database"}, "values": {"filled_shells": {"Rh 4d": {"electrons_per_atom": 8.5, "centre_eV": -2.99, "lower_mark_eV": -5.0, "upper_mark_eV": -1.4}, "Zn 3d": {"electrons_per_atom": 10.0, "centre_eV": -8.0, "lower_mark_eV": -8.3, "upper_mark_eV": -7.6}, "Sn 5s": {"electrons_per_atom": 1.6, "centre_eV": -7.33, "lower_mark_eV": -10.6, "upper_mark_eV": -2.0}, "Sn 5p": {"electrons_per_atom": 2.6, "centre_eV": -3.9, "lower_mark_eV": -8.7, "upper_mark_eV": -1.1}}, "states_at_the_fermi_level_per_eV_per_atom": 0.52, "mean_states_per_eV_per_atom_in_ranges_from_the_fermi_level": {"−1.5 to 0 eV": 0.34, "−0.3 to 0 eV": 0.53, "0 to 0.3 eV": 0.38, "0 to 1.5 eV": 0.48}, "shares_at_the_fermi_level_percent": {"Sn 5p": 38, "Rh 4d": 27, "Sn 5s": 23, "the rest": 12}, "states_at_the_fermi_level_per_eV_per_atom_of_its_element": {"Rh 4d": 0.83, "Zn 3d": 0.008, "Sn 5s": 0.18, "Sn 5p": 0.3}}, "ground_state": {"method": "r²SCAN", "program": "our DFT code", "energy_above_hull_meV_per_atom": 126, "magnetic_order": "none"}, "notes_on_the_results": {"notes": ["Within 1.5 eV of the Fermi level the density of states, per eV and atom and averaged over about 0.1 eV, is highest (0.61) at −0.10 eV. Within 1.5 eV of the Fermi level it is lowest (0.19) at −0.55 eV."]}, "run_times": {"this_property": ["Our DFT code, r²SCAN single point with density of states (12 atoms, 7×7×7 k-mesh, 12×12×12 k-mesh for the density of states): 20 s on 16 vCPUs (AMD EPYC)."]}}